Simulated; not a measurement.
{"material": "amorphous C₅₅Si₃₃N₁₂ at 2.682 g/cm³", "family": "covalent amorphous films", "design": {"base": "C", "second": "Si", "second_percent": 33, "third": "N", "third_percent": 12, "fourth": null, "fourth_percent": 0, "packing": 94}, "nominal_atomic_percent": {"C": 55.0, "N": 12.0, "Si": 33.0}, "method": "One cell of this glass, which learned potentials quenched from the melt and DFT then relaxed. One cell's values scatter about the glass's. Springs hindered gas molecules from forming while it was hot, and where there is Si they also hinder any O from bonding to C or H. The density is an input. So fast a quench leaves far more dangling bonds than a real film has, and the composition may really crystallise or unmix. VASP then calculated the cells in r²SCAN+rVV10 at one k-point, without spin. A cell counts as relaxed if no force is over 0.15 eV/Å. A learned potential proposes how the ions follow a strain or a field, and directions in which it slides are pinned. That can leave one cell's modulus a fifth too high. The moduli are Voigt's averages, an upper bound. Neighbours are counted within 0.4 Å of the sum of their covalent radii but not across four-membered rings, and their means are over the atoms other than hydrogen. The mean bond length averages each kind of bond's median, and leaves out bonds to hydrogen. The formation energy is from the elements' crystals and molecules, whose runs had their own cutoff and k-meshes, with no correction. The electrons' responses are plain r²SCAN's. The spectrum is of independent electrons on a finer mesh, with the empty bands raised by HSE06's shift. The index is at 633 nm, from ε∞ in a finite field, with that spectrum's dispersion. A defect's absorption can pull a cell's index below √ε∞.", "check_against_measurements": {"summary": "Against measurements on deposited films, at their measured densities, this method's mean error, and its root-mean-square error in a change, were: Young's modulus 15% high and 31% (9 cases, and 4 with no value); index 31% high and 76% (10 cases, and 7 with no value); dielectric constant κ 4% low and 23% (13 cases, and 1 with no value). Over amorphous materials of all sorts, they were 1% high and 2% for 50 bond lengths, and 1% high and 13% for 53 coordination numbers. The index did no better than predicting no change. No formation energy or thermal conductivity was compared.", "properties": {"Young's modulus": {"bar": "missed, with an error in a change of 31%, against a bar of 22% and 143% for predicting no change", "least_change_taken_as_resolved": "37%"}, "dielectric constant κ": {"bar": "missed, with an error in a change of 23%, against a bar of 15% and 40% for predicting no change", "least_change_taken_as_resolved": "27%"}, "mean bond length": {"bar": "missed, with an error in a change of 2.7% among films, against a bar of 2% and 22% for predicting no change", "least_change_taken_as_resolved": "4%"}, "mean coordination number": {"bar": "missed, with an error in a change of 13% (15% among films), against a bar of 10% and 69% for predicting no change", "least_change_taken_as_resolved": "17%"}}, "failed": {"refractive index": "an error in a change of 76%, against a bar of 3.5% and 18% for predicting no change"}}, "atoms_in_the_cell": {"C": 55, "N": 12, "Si": 33}, "density_g_per_cm3": 2.682, "youngs_modulus_gpa": 255.537, "mean_coordination": 3.48, "mean_bond_length_angstrom": 1.759, "formation_energy_ev_per_atom": 0.179, "pressure_gpa": -1.609, "bulk_modulus_gpa": 165.697, "shear_modulus_gpa": 102.793, "failures": [], "structure_from_the_learned_potential": {"cubic_cell_side_angstrom": 10.282, "positions_angstrom": {"C": [[9.166, 4.465, 8.931], [6.066, 3.987, 6.03], [6.986, 4.907, 3.613], [4.904, 8.128, 4.248], [1.756, 9.644, 2.299], [2.767, 0.021, 4.405], [7.318, 8.304, 6.343], [8.652, 0.863, 3.227], [2.428, 2.517, 3.832], [2.645, 9.301, 10.197], [2.361, 8.902, 1.355], [7.758, 5.886, 3.797], [2.918, 4.021, 9.212], [4.802, 1.685, 1.502], [1.799, 8.906, 9.19], [5.514, 0.279, 3.42], [7.027, 1.384, 7.283], [8.25, 5.162, 6.642], [8.07, 8.406, 7.564], [6.273, 3.12, 4.83], [5.808, 1.239, 6.844], [10.268, 7.085, 5.46], [5.045, 7.35, 5.443], [9.474, 8.428, 7.879], [8.329, 1.476, 7.448], [6.476, 0.075, 2.297], [1.682, 6.679, 8.124], [6.391, 3.682, 3.566], [3.99, 5.504, 3.093], [3.887, 2.811, 9.109], [3.985, 9.881, 9.886], [4.612, 3.858, 6.395], [5.97, 7.845, 6.53], [9.14, 5.272, 7.699], [0.105, 4.756, 9.967], [3.725, 5.338, 4.431], [9.552, 4.966, 1.018], [2.287, 8.187, 7.941], [9.92, 1.386, 2.969], [1.967, 9.38, 3.761], [3.007, 7.577, 1.492], [5.64, 9.315, 4.201], [8.067, 0.592, 4.607], [10.169, 4.276, 4.134], [4.273, 6.147, 5.558], [6.835, 4.817, 6.835], [4.219, 5.333, 6.84], [3.212, 1.222, 3.638], [2.596, 6.556, 0.674], [1.862, 2.096, 0.846], [1.83, 8.833, 6.599], [5.557, 7.76, 7.954], [7.793, 0.417, 2.154], [3.93, 4.442, 1.98], [4.349, 1.041, 2.839]], "N": [[1.92, 3.973, 6.469], [2.898, 1.484, 6.833], [9.914, 0.012, 0.254], [8.433, 2.242, 10.191], [6.973, 9.878, 9.921], [0.293, 1.867, 5.764], [5.998, 7.128, 1.885], [7.517, 6.913, 10.012], [5.038, 5.74, 9.7], [0.624, 2.336, 8.466], [10.194, 7.52, 0.226], [6.67, 4.357, 0.913]], "Si": [[6.306, 1.285, 4.955], [1.32, 3.256, 9.764], [0.012, 6.678, 7.311], [0.674, 0.762, 1.536], [9.186, 5.557, 4.994], [7.008, 8.309, 9.038], [9.195, 2.549, 8.635], [9.266, 0.811, 5.992], [3.075, 10.145, 6.265], [8.292, 0.561, 0.387], [0.504, 2.528, 4.194], [8.846, 6.776, 0.875], [6.265, 6.049, 0.54], [7.549, 7.428, 2.769], [0.026, 8.933, 9.552], [5.514, 5.875, 8.025], [1.102, 6.428, 9.905], [4.336, 2.29, 7.44], [8.187, 3.916, 0.271], [2.335, 3.382, 2.173], [3.652, 5.131, 0.222], [2.584, 5.074, 7.652], [3.111, 3.752, 5.166], [5.535, 3.399, 1.879], [3.563, 1.581, 0.096], [10.258, 9.002, 6.312], [4.46, 7.214, 2.677], [5.566, 10.241, 0.649], [0.328, 4.561, 2.472], [4.098, 8.936, 8.081], [1.408, 2.38, 6.943], [7.45, 9.029, 4.611], [1.655, 7.857, 4.964]]}}, "structure_relaxed_by_dft": {"cubic_cell_side_angstrom": 10.282, "positions_angstrom": {"C": [[9.155, 4.474, 8.937], [6.066, 3.999, 6.043], [6.977, 4.951, 3.638], [4.933, 8.107, 4.23], [1.741, 9.646, 2.314], [2.795, 0.024, 4.414], [7.334, 8.322, 6.347], [8.647, 0.869, 3.225], [2.418, 2.515, 3.84], [2.646, 9.314, 10.202], [2.372, 8.936, 1.355], [7.77, 5.93, 3.801], [2.907, 4.007, 9.22], [4.802, 1.678, 1.514], [1.798, 8.926, 9.191], [5.514, 0.257, 3.428], [7.019, 1.344, 7.265], [8.239, 5.199, 6.652], [8.073, 8.425, 7.559], [6.269, 3.173, 4.822], [5.795, 1.251, 6.834], [0.013, 7.102, 5.462], [5.082, 7.327, 5.462], [9.502, 8.424, 7.882], [8.326, 1.427, 7.455], [6.48, 0.09, 2.296], [1.69, 6.679, 8.135], [6.342, 3.747, 3.554], [4.022, 5.492, 3.087], [3.964, 2.824, 9.124], [4.009, 9.84, 9.884], [4.591, 3.858, 6.354], [5.984, 7.812, 6.512], [9.146, 5.266, 7.698], [0.108, 4.748, 9.978], [3.67, 5.382, 4.414], [9.552, 4.971, 1.027], [2.294, 8.172, 7.95], [9.912, 1.392, 2.966], [2.001, 9.371, 3.775], [3.028, 7.605, 1.497], [5.648, 9.282, 4.193], [8.068, 0.604, 4.601], [10.193, 4.282, 4.159], [4.193, 6.203, 5.575], [6.829, 4.824, 6.839], [4.183, 5.338, 6.825], [3.225, 1.229, 3.641], [2.595, 6.571, 0.697], [1.864, 2.07, 0.837], [1.859, 8.81, 6.594], [5.562, 7.73, 7.942], [7.792, 0.419, 2.146], [3.91, 4.416, 1.978], [4.348, 1.044, 2.846]], "N": [[1.896, 3.959, 6.479], [2.884, 1.482, 6.835], [9.907, 0.011, 0.251], [8.406, 2.251, 10.17], [6.977, 9.873, 9.92], [0.283, 1.829, 5.775], [6.017, 7.16, 1.86], [7.532, 6.913, 9.991], [5.015, 5.767, 9.708], [0.606, 2.316, 8.466], [10.193, 7.521, 0.236], [6.674, 4.384, 0.922]], "Si": [[6.319, 1.334, 4.935], [1.314, 3.24, 9.766], [0.01, 6.686, 7.332], [0.677, 0.758, 1.529], [9.194, 5.584, 5.012], [7.005, 8.312, 9.035], [9.178, 2.561, 8.602], [9.273, 0.749, 5.997], [3.07, 10.146, 6.274], [8.289, 0.569, 0.375], [0.52, 2.509, 4.217], [8.852, 6.774, 0.883], [6.268, 6.066, 0.52], [7.547, 7.464, 2.754], [0.022, 8.933, 9.548], [5.49, 5.856, 8.023], [1.104, 6.429, 9.909], [4.316, 2.309, 7.44], [8.179, 3.928, 0.265], [2.336, 3.347, 2.173], [3.634, 5.12, 0.232], [2.561, 5.051, 7.672], [3.07, 3.783, 5.153], [5.516, 3.403, 1.854], [3.577, 1.594, 0.092], [0.015, 8.955, 6.297], [4.47, 7.217, 2.66], [5.558, 10.244, 0.655], [0.298, 4.516, 2.474], [4.091, 8.892, 8.072], [1.398, 2.367, 6.951], [7.463, 9.036, 4.63], [1.768, 7.794, 4.983]]}}, "run_times": ["melt and quenches on learned NEPs in LAMMPS, and an anneal on PET-MAD-S 1.6, 6 runs (100 atoms): 4,897 to 5,192 s each on 4 vCPUs (AMD EPYC).", "r²SCAN+rVV10 relaxation in VASP, 6 runs (100 atoms): 360 to 517 s each on 16 vCPUs (AMD EPYC, Intel Xeon).", "r²SCAN response to a field in VASP (100 atoms): 1,943 s on 16 vCPUs (AMD EPYC).", "r²SCAN+rVV10 force constants in VASP (100 atoms): 588 s on 16 vCPUs (AMD EPYC).", "r²SCAN+rVV10 elastic constants in VASP, 6 runs (100 atoms): 465 to 912 s each on 16 vCPUs (AMD EPYC, Intel Xeon).", "HSE06 levels in VASP, 4 runs (100 atoms): 61 to 324 s each on 16 vCPUs (Intel Xeon).", "r²SCAN optical spectrum in VASP, 4 runs (100 atoms): 327 to 409 s each on 16 vCPUs (AMD EPYC, Intel Xeon).", "r²SCAN response to a field in VASP, with no result, 3 runs: 62 to 73 s each on 16 vCPUs (AMD EPYC)."]}